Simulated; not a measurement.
{"formula": "Au3Sb2F18", "space_group": "P2_1/c", "property": "electric field gradients and quadrupole couplings", "method": {"name": "r²SCAN+rVV10", "program": "dft", "known_error": "These runs use the DFT code's usual PAW data, as the ground state did."}, "notes": ["The gradients are for atoms at rest. Vzz is the tensor's principal value of largest size. A coupling is the size of eQVzz/h, for the isotope's tabulated quadrupole moment Q (Stone, IAEA, INDC(NDS)-0833, 2021). A site's number counts its element's sites in the structure's order.", "Spin–orbit coupling is left out, which can move the gradients at and beside Au and Sb. In our tests it moved some heavy elements' by next to nothing, and Bi's in Bi₂Se₃ by over half.", "The gradients are those of the magnetic state, whose order, uneven filling of the orbitals or slight distortion can give a site a gradient or an asymmetry that the structure's symmetry forbids. Where it makes a site's atoms differ, the largest is given. An NQR line leaves out the hyperfine field of that order, which would split it.", "The remaining notes are on the crystal's structure and ground state.", "Without a U, the gap in r²SCAN+rVV10 of a compound with moments on an open d shell can be several times too narrow.", "With spin–orbit coupling a gap in r²SCAN+rVV10 is usually too narrow, so it needn't be nearer the real one than the gap without.", "r²SCAN+rVV10 can choose the wrong magnetic order, or give one to a crystal that really has none."], "caution": "The crystal's structure or ground state is in some doubt; see the notes after the results.", "structure": {"cell": {"a": 8.92, "b": 8.259, "c": 9.892, "beta": 118.49}, "sites": [["Au", "2a", 0, 0, 0], ["Au", "4e", 0.1706, 0.1696, 0.3672], ["Sb", "4e", 0.3638, 0.6247, 0.2259], ["F", "4e", 0.0948, 0.2107, 0.6836], ["F", "4e", 0.1393, 0.5241, 0.7435], ["F", "4e", 0.1674, 0.6296, 0.2518], ["F", "4e", 0.1972, 0.1324, 0.9859], ["F", "4e", 0.225, 0.03, 0.5497], ["F", "4e", 0.2588, 0.7151, 0.5737], ["F", "4e", 0.4356, 0.0609, 0.8481], ["F", "4e", 0.4588, 0.1026, 0.3233], ["F", "4e", 0.4819, 0.728, 0.8856]], "relaxed_in": "r²SCAN+rVV10", "starting_structure": "a measured one from the Crystallography Open Database"}, "values": {"sites": {"Au1": {"Vzz_1e21_V_per_m2": -25.4, "asymmetry": 0.19, "Vzz_axis": "at 85° to its shortest bond (to F)", "isotope": "197Au", "quadrupole_coupling_size_MHz": 336, "highest_NQR_line_MHz": 169}, "Au2": {"Vzz_1e21_V_per_m2": -36.4, "asymmetry": 0.08, "Vzz_axis": "at 90° to its shortest bond (to F)", "isotope": "197Au", "quadrupole_coupling_size_MHz": 482, "highest_NQR_line_MHz": 241}, "Sb": {"Vzz_1e21_V_per_m2": 12.9, "asymmetry": 0.19, "isotope": "121Sb", "quadrupole_coupling_size_MHz": 170, "highest_NQR_line_MHz": 50.6}, "F1": {"Vzz_1e21_V_per_m2": 29.3, "asymmetry": 0.08}, "F2": {"Vzz_1e21_V_per_m2": 20.2, "asymmetry": 0.73}, "F3": {"Vzz_1e21_V_per_m2": 16.4, "asymmetry": 0.07}, "F4": {"Vzz_1e21_V_per_m2": 21.8, "asymmetry": 0.59}, "F5": {"Vzz_1e21_V_per_m2": 22.4, "asymmetry": 0.15}, "F6": {"Vzz_1e21_V_per_m2": 16.8, "asymmetry": 0.07}, "F7": {"Vzz_1e21_V_per_m2": 17.2, "asymmetry": 0.03}, "F8": {"Vzz_1e21_V_per_m2": 17.4, "asymmetry": 0.09}, "F9": {"Vzz_1e21_V_per_m2": 16.3, "asymmetry": 0.04}}}, "ground_state": {"method": "r²SCAN+rVV10", "program": "dft", "energy_above_hull_meV_per_atom": 0, "magnetic_order": "antiferromagnetic"}, "notes_on_the_results": {"notes": ["By Löwdin's projections in the DFT code, Au1's d orbitals hold 9.20 electrons, and dxy + dx²−y² − (dxz + dyz)/2 − dz² is −0.62, with z along the axis of Vzz; Au2's d orbitals hold 8.82 electrons, and dxy + dx²−y² − (dxz + dyz)/2 − dz² is −0.93, with z along the axis of Vzz. These counts move charge from anions to cations, so they compare only between sites with like neighbours, and to about 0.03 electron. A positive imbalance makes Vzz more positive, but uneven p orbitals, which aren't counted, often outweigh it.", "The gradient at Au1 and Au2 is less sure than the known error says. Those of linear gold(I) were 11 to 38% too small, and those of square-planar gold(III) up to 1.9 mm/s off, most of all where the measured one is near zero.", "The remaining notes are on the crystal's structure and ground state.", "The ground state's band edges weren't searched for again with spin–orbit coupling, so its gap with that may be too wide."]}, "run_times": {"this_property": ["r²SCAN+rVV10 single point with electric field gradients (46 atoms, 72 k-points, spin-polarised): 1.7 min on 16 vCPUs (Intel Xeon).", "r²SCAN+rVV10 single point (46 atoms, 72 k-points, spin-polarised): 2.5 min on 16 vCPUs (AMD EPYC).", "Together these used 68 vCPU-minutes."]}}